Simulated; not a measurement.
{"formula": "NbRhSn", "space_group": "F-43m", "property": "infrared spectrum", "method": {"name": "r²SCAN, from the harmonic vibrations at Γ and the Born charges", "program": "dft", "known_error": "In our tests of r²SCAN on 200 measured infrared and Raman lines of 41 crystals, half of the frequencies were within 1.6% and nine in ten within 7%, soft ones worst, but no intensity was compared with a measurement."}, "notes": ["By symmetry, the optical modes are 2T2, seen in both Raman and infrared spectra.", "The lines are at their harmonic, transverse frequencies. Stability away from Γ wasn't calculated. Intensities are areas, averaged over directions and for a mole of the formula as it's written. A relative one has the largest as 100. Only the main shares of the kinetic energy are given.", "The values leave out spin–orbit coupling.", "The remaining notes are on the crystal's structure and ground state.", "In an intermetallic compound, boride, carbide or silicide of a transition metal, the gap in r²SCAN can be too wide as well as too narrow."], "caution": "The crystal's structure or ground state is in some doubt; see the notes after the results.", "structure": {"cell": {"a": 6.165}, "sites": [["Nb", "4a", 0, 0, 0], ["Rh", "4c", 0.25, 0.25, 0.25], ["Sn", "4b", 0.5, 0.5, 0.5]], "relaxed_in": "r²SCAN", "starting_structure": "a calculated one from the Open Quantum Materials Database"}, "values": {"infrared_active_lines": 2, "strongest_line_cm-1": 221, "its_intensity_km_per_mol": 1483, "total_intensity_km_per_mol": 1602, "highest_polar_longitudinal_frequency_cm-1": 263, "lines": [{"frequency_cm-1": 187, "symmetry": "T2", "relative_intensity": 8, "raman_active": true, "kinetic_energy": "Nb 52%, Sn 48%"}, {"frequency_cm-1": 221, "symmetry": "T2", "relative_intensity": 100, "raman_active": true, "kinetic_energy": "Rh 67%, Nb 19%"}]}, "ground_state": {"method": "r²SCAN", "program": "dft", "energy_above_hull_meV_per_atom": 0, "magnetic_order": "none"}, "notes_on_the_results": {"notes": ["The Born charges, as means over directions and each element's atoms, are 4.37 for Nb, −5.78 for Rh and 1.41 for Sn. A flat surface's strongest phonon polariton, at which the permittivity is −1, lies at 262 cm⁻¹.", "The remaining notes are on the crystal's structure and ground state.", "Learned potentials relaxed some other structures of this formula and put them higher, and DFT didn't calculate them, so one may still be lower."]}, "run_times": {"this_property": ["r²SCAN DFPT Γ-point phonons, permittivity and Born charges with their ground state (3 atoms, 7×7×7 k-mesh, further k-points of its own for the field's response): 27 s on 4 vCPUs (Intel Xeon)."]}}